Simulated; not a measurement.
{"formula": "La2Sb", "space_group": "I4/mmm", "property": "magnetic moments under pressure", "method": {"name": "r²SCAN+rVV10, from cells of slightly less and more volume with the shape and atoms relaxed, at 0 K", "program": "dft", "known_error": "In our tests of r²SCAN on three strongly magnetic metals, the net moment's fall with pressure was within 12% of the measured one in two of them, but three times too small in YFe₂, and in 29 crystals whose d ln m/d ln V was 1 or more, another meta-GGA found no magnetic order in half, and typically differed by a factor of two in the rest."}, "notes": ["The values leave out spin–orbit coupling."], "caution": "Some of these results are doubtful; see the notes after them.", "structure": {"cell": {"a": 4.602, "c": 18.406}, "sites": [["La", "4c", 0, 0.5, 0], ["La", "4e", 0, 0, 0.1813], ["Sb", "4e", 0, 0, 0.3637]], "relaxed_in": "r²SCAN+rVV10", "starting_structure": "a measured one from the Crystallography Open Database"}, "values": {"log_moment_slope_with_log_volume": 2.3, "hydrostatic_bulk_modulus_GPa": 55.0}, "ground_state": {"method": "r²SCAN+rVV10", "program": "dft", "energy_above_hull_meV_per_atom": 0, "magnetic_order": "ferromagnetic", "kind_of_order_is_decided_in_this_method": false}, "notes_on_the_results": {"notes": ["With 2% less and more volume (steps of 0.02 in ln V), and the shape and atoms relaxed, in the same magnetic order, the pressure changes by +1.15 and −1.05 GPa, which is a bulk modulus of 55.0 GPa. Each 1% of volume changes a by 0.39% and c by 0.22%.", "The integral of the spin density's size, which is 0.30 μB per atom, changes by −4.09% when squeezed and by +5.12% when stretched, so d ln m/d ln V is 2.30. The net moment changes by −0.034 and +0.042 μB per formula unit.", "Its elastic constants didn't settle whether the structure is mechanically stable, and these results are for it with its symmetry kept.", "The remaining notes are on the crystal's structure and ground state.", "The magnetic order is undecided, since the lowest states are too close to rank with confidence. DFT often gives a metal weak moments that the real one lacks, so this one's may not be real."]}, "run_times": {"this_property": ["r²SCAN+rVV10 relaxation in a fixed cell, 5 runs (6 atoms, 512 k-points, spin-polarised): from 17 s (1 step) to 25 s (3 steps) on 16 vCPUs (AMD EPYC), summing to 1.8 min."]}}